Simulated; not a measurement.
{"formula": "Ca4TiTa3N8", "space_group": "R-3m", "property": "electric field gradients and quadrupole couplings", "method": {"name": "r²SCAN", "program": "dft", "known_error": "In our tests on 74 crystals, 83 quadrupole couplings of various elements lay typically 10% from the measured ones, and within 25% four times in five, though small ones can be far off."}, "notes": ["The gradients are for atoms at rest. Vzz is the tensor's principal value of largest size. A coupling is the size of eQVzz/h, for the isotope's tabulated quadrupole moment Q (Stone, IAEA, INDC(NDS)-0833, 2021). A site's number counts its element's sites in the structure's order.", "Spin–orbit coupling is left out, which can move the gradients at and beside Ta. In our tests it moved some heavy elements' by next to nothing, and Bi's in Bi₂Se₃ by over half."], "caution": "Some of these results are doubtful; see the notes after them.", "structure": {"cell": {"a": 6.311, "c": 16.569}, "sites": [["Ca", "3a", 0, 0, 0], ["Ca", "9e", 0.5, 0, 0], ["Ti", "3b", 0, 0, 0.5], ["Ta", "9d", 0.5, 0, 0.5], ["N", "6c", 0, 0, 0.2376], ["N", "18h", 0.1657, 0.8343, 0.0969]], "relaxed_in": "r²SCAN", "starting_structure": "a calculated one from the Alexandria database"}, "values": {"sites": {"Ca1": {"Vzz_1e21_V_per_m2": -3.03, "asymmetry": 0.0, "isotope": "43Ca", "quadrupole_coupling_size_MHz": 2.99, "highest_NQR_line_MHz": 0.641}, "Ca2": {"Vzz_1e21_V_per_m2": -3.06, "asymmetry": 0.05, "isotope": "43Ca", "quadrupole_coupling_size_MHz": 3.02, "highest_NQR_line_MHz": 0.646}, "Ti": {"Vzz_1e21_V_per_m2": -0.96, "asymmetry": 0.0, "isotope": "49Ti", "quadrupole_coupling_size_MHz": 5.73, "highest_NQR_line_MHz": 1.23}, "Ta": {"Vzz_1e21_V_per_m2": 4.03, "asymmetry": 0.04, "isotope": "181Ta", "quadrupole_coupling_size_MHz": 309, "highest_NQR_line_MHz": 66.2}, "N1": {"Vzz_1e21_V_per_m2": -0.58, "asymmetry": 0.0, "Vzz_axis": "along c", "isotope": "14N", "quadrupole_coupling_size_MHz": 0.285, "highest_NQR_line_MHz": 0.213}, "N2": {"Vzz_1e21_V_per_m2": -0.57, "asymmetry": 0.73, "Vzz_axis": "at 51° to its shortest bond (to Ta)", "isotope": "14N", "quadrupole_coupling_size_MHz": 0.283, "highest_NQR_line_MHz": 0.263}}}, "ground_state": {"method": "r²SCAN", "program": "dft", "energy_above_hull_meV_per_atom": 21, "magnetic_order": "none"}, "notes_on_the_results": {"notes": ["By Löwdin's projections, N1's p orbital along the axis of Vzz holds 1.44 electrons, and the two across it 1.41 each on average; N2's p orbital along the axis of Vzz holds 1.44 electrons, and the two across it 1.42 each on average. These counts move charge from anions to cations, so they compare only between sites with like neighbours, and to about 0.03 electron. In our tests an imbalance of under 0.2 electron followed the gradient poorly.", "At Ca1, Ca2, Ti and Ta, a coarser mesh of k-points may change the gradient by up to a quarter, or by 0.04 × 10²¹ V/m² where it is small."]}, "run_times": {"this_property": ["r²SCAN single point with electric field gradients (16 atoms, 1,024 k-points): 14 s on 16 vCPUs (AMD EPYC).", "r²SCAN single point with electric field gradients (16 atoms, 448 k-points): 17 s on 4 vCPUs (AMD EPYC).", "r²SCAN single point (16 atoms, 11×11×11 k-mesh): 20 s on 16 vCPUs (AMD EPYC).", "Together these used 10 vCPU-minutes."]}}